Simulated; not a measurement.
{"material": "amorphous La₀.₉B₀.₁O₁.₅ on GaN", "family": "amorphous insulators on GaN and silicon carbide", "design": {"channel": "GaN", "host": "La", "guest": "B", "share": 0.1, "nitrogen": 0}, "what": "one periodic stack of amorphous La₀.₉B₀.₁O₁.₅ and GaN(0001), with two interfaces", "formula": "Ga120La36B4H18N120O69", "method": "Quenched from the melt with the learned potential PET-MAD, and partly relaxed in r²SCAN with the channel's inner planes held. The barriers use this stack's line-up, HSE06 edges for the channel, and dielectric-dependent PBE0 edges for the vibrating glass. The channel is two mirrored halves, whose backs are capped with hydrogen and face each other across a gap.", "check_against_measurements": {"summary": "Barriers for holes were compared with 18 photoemission values from three groups, mostly of simple oxides on GaN. A change of insulator within one group's values was 0.63 eV off, against 1.03 eV for predicting no change, but among the metal oxides alone it was hardly better than predicting no change. Barriers for electrons failed the same check (1.6 eV off, no better than no change), and oxynitrides, the interface's own dipole and the other properties are unchecked.", "properties": {"barrier for holes": {"bar": "missed, with an error in a change of 0.63 eV, where 0.5 was allowed and predicting no change gives 1.03", "least_change_taken_as_resolved": "0.65 eV"}}, "failed": {"barrier for electrons": "an error in a change of 1.63 eV, against a bar of 0.50 and 1.60 for predicting no change"}}, "known_limit": "Against 12 measured cases on GaN and SiC, ten of this method's conduction edges were within about 0.8 eV, as often high as low. MgO's was about 3 eV too low, and that of an oxide of Al and Ti 1.5 eV too high. So a change in the barrier for electrons between insulators was no better than predicting none.", "caveats": ["By our own rule, a cell is partly crystallised if its cations' strongest Bragg peak is over half a perfect crystal's. Glassy ones have 0.15 to 0.4 of it, and some lie between.", "The hybrid's gaps of these glasses can miss those of real films by about 2 eV either way. Silica's is 9.9 eV against a measured 8.9 (Afanas'ev and Stesmans, 2000), and MgO's barriers on GaN are 2.3 eV for holes and 0.1 for electrons, against a measured 1.2 and 2.8 (Supardan and colleagues, 2019)."], "against_photoemission": "This very pair wasn't compared. In the check's La₂O₃ on GaN, the barrier for holes is 0.97 eV below one group's measured value. This design may miss by another amount.", "quench_ps": 13.8, "partly_crystallised": false, "strongest_bragg_peak_of_the_cations": 0.347, "barriers_ev": {"electrons": 1.403, "holes": 0.582}, "r2scan_gap_at_one_k_point_ev": 2.12, "largest_force_left_ev_angstrom": 0.382, "structure_from_learned_potential": {"lattice_angstrom": [[9.567, 5.524, 0.0], [-9.567, 5.524, 0.0], [0.0, 0.0, 48.352]], "sites_fractional": [["Ga", 0.0026, 0.5027, 0.5833], ["Ga", 0.1756, 0.8575, 0.5797], ["Ga", 0.0039, 0.9998, 0.5691], ["Ga", 0.164, 0.3291, 0.5818], ["Ga", 0.3342, 0.6701, 0.584], ["Ga", 0.3177, 0.1489, 0.5773], ["Ga", 0.4941, 0.4968, 0.5797], ["Ga", 0.6741, 0.8285, 0.5828], ["Ga", 0.5046, 0.001, 0.58], ["Ga", 0.6643, 0.3342, 0.5811], ["Ga", 0.8429, 0.6691, 0.5807], ["Ga", 0.836, 0.1664, 0.581], ["N", 0.1685, 0.6775, 0.5704], ["N", 0.3441, 0.001, 0.5637], ["N", 0.1668, 0.1707, 0.564], ["N", 0.3274, 0.5003, 0.568], ["N", 0.5067, 0.8315, 0.569], ["N", 0.4908, 0.3247, 0.5681], ["N", 0.67, 0.6624, 0.5679], ["N", 0.8338, 0.9984, 0.5668], ["N", 0.6714, 0.1696, 0.5678], ["N", 0.8347, 0.4989, 0.5678], ["N", 0.0021, 0.8321, 0.5647], ["N", 0.0015, 0.3353, 0.5682], ["Ga", 0.1673, 0.6677, 0.5281], ["Ga", 0.3349, 0.9996, 0.5247], ["Ga", 0.1694, 0.1706, 0.5242], ["Ga", 0.3322, 0.5006, 0.5273], ["Ga", 0.5002, 0.8323, 0.5277], ["Ga", 0.4997, 0.3326, 0.5269], ["Ga", 0.6674, 0.6665, 0.5271], ["Ga", 0.8297, 0.9997, 0.5256], ["Ga", 0.667, 0.1673, 0.527], ["Ga", 0.8339, 0.4994, 0.5272], ["Ga", 1.0, 0.8298, 0.5245], ["Ga", 0.0004, 0.3341, 0.5274], ["N", 0.0, 0.5, 0.5133], ["N", 0.1667, 0.8333, 0.5133], ["N", 0.0, 0.0, 0.5133], ["N", 0.1667, 0.3333, 0.5133], ["N", 0.3333, 0.6667, 0.5133], ["N", 0.3333, 0.1667, 0.5133], ["N", 0.5, 0.5, 0.5133], ["N", 0.6667, 0.8333, 0.5133], ["N", 0.5, 0.0, 0.5133], ["N", 0.6667, 0.3333, 0.5133], ["N", 0.8333, 0.6667, 0.5133], ["N", 0.8333, 0.1667, 0.5133], ["Ga", 0.0, 0.5, 0.4728], ["Ga", 0.1667, 0.8333, 0.4728], ["Ga", 0.0, 0.0, 0.4728], ["Ga", 0.1667, 0.3333, 0.4728], ["Ga", 0.3333, 0.6667, 0.4728], ["Ga", 0.3333, 0.1667, 0.4728], ["Ga", 0.5, 0.5, 0.4728], ["Ga", 0.6667, 0.8333, 0.4728], ["Ga", 0.5, 0.0, 0.4728], ["Ga", 0.6667, 0.3333, 0.4728], ["Ga", 0.8333, 0.6667, 0.4728], ["Ga", 0.8333, 0.1667, 0.4728], ["N", 0.1667, 0.6667, 0.4596], ["N", 0.3333, 1.0, 0.4596], ["N", 0.1667, 0.1667, 0.4596], ["N", 0.3333, 0.5, 0.4596], ["N", 0.5, 0.8333, 0.4596], ["N", 0.5, 0.3333, 0.4596], ["N", 0.6667, 0.6667, 0.4596], ["N", 0.8333, 1.0, 0.4596], ["N", 0.6667, 0.1667, 0.4596], ["N", 0.8333, 0.5, 0.4596], ["N", 0.0, 0.8333, 0.4596], ["N", 1.0, 0.3333, 0.4596], ["Ga", 0.1667, 0.6667, 0.4191], ["Ga", 0.3333, 1.0, 0.4191], ["Ga", 0.1667, 0.1667, 0.4191], ["Ga", 0.3333, 0.5, 0.4191], ["Ga", 0.5, 0.8333, 0.4191], ["Ga", 0.5, 0.3333, 0.4191], ["Ga", 0.6667, 0.6667, 0.4191], ["Ga", 0.8333, 1.0, 0.4191], ["Ga", 0.6667, 0.1667, 0.4191], ["Ga", 0.8333, 0.5, 0.4191], ["Ga", 0.0, 0.8333, 0.4191], ["Ga", 1.0, 0.3333, 0.4191], ["N", 0.0, 0.5, 0.4059], ["N", 0.1667, 0.8333, 0.4059], ["N", 0.0, 0.0, 0.4059], ["N", 0.1667, 0.3333, 0.4059], ["N", 0.3333, 0.6667, 0.4059], ["N", 0.3333, 0.1667, 0.4059], ["N", 0.5, 0.5, 0.4059], ["N", 0.6667, 0.8333, 0.4059], ["N", 0.5, 0.0, 0.4059], ["N", 0.6667, 0.3333, 0.4059], ["N", 0.8333, 0.6667, 0.4059], ["N", 0.8333, 0.1667, 0.4059], ["Ga", 0.0, 0.5, 0.3654], ["Ga", 0.1667, 0.8333, 0.3654], ["Ga", 0.0, 0.0, 0.3654], ["Ga", 0.1667, 0.3333, 0.3654], ["Ga", 0.3333, 0.6667, 0.3654], ["Ga", 0.3333, 0.1667, 0.3654], ["Ga", 0.5, 0.5, 0.3654], ["Ga", 0.6667, 0.8333, 0.3654], ["Ga", 0.5, 0.0, 0.3654], ["Ga", 0.6667, 0.3333, 0.3654], ["Ga", 0.8333, 0.6667, 0.3654], ["Ga", 0.8333, 0.1667, 0.3654], ["N", 0.1667, 0.6667, 0.3522], ["N", 0.3333, 1.0, 0.3522], ["N", 0.1667, 0.1667, 0.3522], ["N", 0.3333, 0.5, 0.3522], ["N", 0.5, 0.8333, 0.3522], ["N", 0.5, 0.3333, 0.3522], ["N", 0.6667, 0.6667, 0.3522], ["N", 0.8333, 1.0, 0.3522], ["N", 0.6667, 0.1667, 0.3522], ["N", 0.8333, 0.5, 0.3522], ["N", 0.0, 0.8333, 0.3522], ["N", 1.0, 0.3333, 0.3522], ["H", 0.3333, 1.0, 0.3311], ["H", 0.1667, 0.1667, 0.3311], ["H", 0.3333, 0.5, 0.3311], ["H", 0.5, 0.8333, 0.3311], ["H", 0.6667, 0.6667, 0.3311], ["H", 0.6667, 0.1667, 0.3311], ["H", 0.8333, 0.5, 0.3311], ["H", 0.0, 0.8333, 0.3311], ["H", 1.0, 0.3333, 0.3311], ["Ga", 0.0145, 0.4965, 0.0064], ["Ga", 0.172, 0.8317, 0.0007], ["Ga", 0.9964, 0.9909, 0.999], ["Ga", 0.1654, 0.3467, 0.0019], ["Ga", 0.3144, 0.6479, 0.0013], ["Ga", 0.3345, 0.1704, 0.9968], ["Ga", 0.51, 0.5042, 0.9974], ["Ga", 0.6643, 0.8291, 0.008], ["Ga", 0.5038, 0.9983, 0.9977], ["Ga", 0.6714, 0.3299, 0.9976], ["Ga", 0.8477, 0.6638, 0.9975], ["Ga", 0.8413, 0.1674, 0.0003], ["N", 0.1693, 0.6709, 0.0173], ["N", 0.3387, 0.0049, 0.0117], ["N", 0.1638, 0.1699, 0.01], ["N", 0.344, 0.4989, 0.0137], ["N", 0.4911, 0.8226, 0.0115], ["N", 0.5046, 0.3346, 0.0112], ["N", 0.6779, 0.6672, 0.0125], ["N", 0.8326, 0.9969, 0.0137], ["N", 0.6703, 0.1627, 0.0123], ["N", 0.8402, 0.4953, 0.0124], ["N", 0.0055, 0.832, 0.0133], ["N", 0.9973, 0.3251, 0.0174], ["Ga", 0.1674, 0.6684, 0.0562], ["Ga", 0.3343, 0.0014, 0.0527], ["Ga", 0.1669, 0.1669, 0.0526], ["Ga", 0.3355, 0.4999, 0.0541], ["Ga", 0.4967, 0.8328, 0.054], ["Ga", 0.5004, 0.333, 0.0523], ["Ga", 0.668, 0.664, 0.054], ["Ga", 0.8356, 0.002, 0.0546], ["Ga", 0.6673, 0.1668, 0.0529], ["Ga", 0.8328, 0.4991, 0.0534], ["Ga", 0.0005, 0.8326, 0.0534], ["Ga", 0.9995, 0.3316, 0.0563], ["N", 0.0, 0.5, 0.067], ["N", 0.1667, 0.8333, 0.067], ["N", 0.0, 0.0, 0.067], ["N", 0.1667, 0.3333, 0.067], ["N", 0.3333, 0.6667, 0.067], ["N", 0.3333, 0.1667, 0.067], ["N", 0.5, 0.5, 0.067], ["N", 0.6667, 0.8333, 0.067], ["N", 0.5, 0.0, 0.067], ["N", 0.6667, 0.3333, 0.067], ["N", 0.8333, 0.6667, 0.067], ["N", 0.8333, 0.1667, 0.067], ["Ga", 0.0, 0.5, 0.1074], ["Ga", 0.1667, 0.8333, 0.1074], ["Ga", 0.0, 0.0, 0.1074], ["Ga", 0.1667, 0.3333, 0.1074], ["Ga", 0.3333, 0.6667, 0.1074], ["Ga", 0.3333, 0.1667, 0.1074], ["Ga", 0.5, 0.5, 0.1074], ["Ga", 0.6667, 0.8333, 0.1074], ["Ga", 0.5, 0.0, 0.1074], ["Ga", 0.6667, 0.3333, 0.1074], ["Ga", 0.8333, 0.6667, 0.1074], ["Ga", 0.8333, 0.1667, 0.1074], ["N", 0.1667, 0.6667, 0.1207], ["N", 0.3333, 1.0, 0.1207], ["N", 0.1667, 0.1667, 0.1207], ["N", 0.3333, 0.5, 0.1207], ["N", 0.5, 0.8333, 0.1207], ["N", 0.5, 0.3333, 0.1207], ["N", 0.6667, 0.6667, 0.1207], ["N", 0.8333, 1.0, 0.1207], ["N", 0.6667, 0.1667, 0.1207], ["N", 0.8333, 0.5, 0.1207], ["N", 0.0, 0.8333, 0.1207], ["N", 1.0, 0.3333, 0.1207], ["Ga", 0.1667, 0.6667, 0.1611], ["Ga", 0.3333, 1.0, 0.1611], ["Ga", 0.1667, 0.1667, 0.1611], ["Ga", 0.3333, 0.5, 0.1611], ["Ga", 0.5, 0.8333, 0.1611], ["Ga", 0.5, 0.3333, 0.1611], ["Ga", 0.6667, 0.6667, 0.1611], ["Ga", 0.8333, 1.0, 0.1611], ["Ga", 0.6667, 0.1667, 0.1611], ["Ga", 0.8333, 0.5, 0.1611], ["Ga", 0.0, 0.8333, 0.1611], ["Ga", 1.0, 0.3333, 0.1611], ["N", 0.0, 0.5, 0.1744], ["N", 0.1667, 0.8333, 0.1744], ["N", 0.0, 0.0, 0.1744], ["N", 0.1667, 0.3333, 0.1744], ["N", 0.3333, 0.6667, 0.1744], ["N", 0.3333, 0.1667, 0.1744], ["N", 0.5, 0.5, 0.1744], ["N", 0.6667, 0.8333, 0.1744], ["N", 0.5, 0.0, 0.1744], ["N", 0.6667, 0.3333, 0.1744], ["N", 0.8333, 0.6667, 0.1744], ["N", 0.8333, 0.1667, 0.1744], ["Ga", 0.0, 0.5, 0.2149], ["Ga", 0.1667, 0.8333, 0.2149], ["Ga", 0.0, 0.0, 0.2149], ["Ga", 0.1667, 0.3333, 0.2149], ["Ga", 0.3333, 0.6667, 0.2149], ["Ga", 0.3333, 0.1667, 0.2149], ["Ga", 0.5, 0.5, 0.2149], ["Ga", 0.6667, 0.8333, 0.2149], ["Ga", 0.5, 0.0, 0.2149], ["Ga", 0.6667, 0.3333, 0.2149], ["Ga", 0.8333, 0.6667, 0.2149], ["Ga", 0.8333, 0.1667, 0.2149], ["N", 0.1667, 0.6667, 0.2281], ["N", 0.3333, 1.0, 0.2281], ["N", 0.1667, 0.1667, 0.2281], ["N", 0.3333, 0.5, 0.2281], ["N", 0.5, 0.8333, 0.2281], ["N", 0.5, 0.3333, 0.2281], ["N", 0.6667, 0.6667, 0.2281], ["N", 0.8333, 1.0, 0.2281], ["N", 0.6667, 0.1667, 0.2281], ["N", 0.8333, 0.5, 0.2281], ["N", 0.0, 0.8333, 0.2281], ["N", 1.0, 0.3333, 0.2281], ["H", 0.3333, 1.0, 0.2492], ["H", 0.1667, 0.1667, 0.2492], ["H", 0.3333, 0.5, 0.2492], ["H", 0.5, 0.8333, 0.2492], ["H", 0.6667, 0.6667, 0.2492], ["H", 0.6667, 0.1667, 0.2492], ["H", 0.8333, 0.5, 0.2492], ["H", 0.0, 0.8333, 0.2492], ["H", 1.0, 0.3333, 0.2492], ["La", 0.4169, 0.893, 0.7692], ["La", 0.206, 0.8585, 0.8304], ["O", 0.9726, 0.3534, 0.8164], ["O", 0.7549, 0.3647, 0.8537], ["O", 0.6793, 0.5656, 0.9042], ["O", 0.4853, 0.4958, 0.6173], ["La", 0.0367, 0.1332, 0.934], ["O", 0.61, 0.4239, 0.7937], ["O", 0.4418, 0.3252, 0.8788], ["O", 0.082, 0.6145, 0.8558], ["B", 0.8901, 0.2913, 0.746], ["O", 0.3408, 0.6715, 0.6223], ["O", 0.6586, 0.346, 0.6195], ["La", 0.546, 0.8588, 0.8331], ["O", 0.527, 0.1534, 0.9104], ["La", 0.286, 0.649, 0.876], ["O", 0.2498, 0.9642, 0.7851], ["O", 0.6533, 0.3389, 0.7269], ["O", 0.688, 0.6158, 0.7251], ["La", 0.8616, 0.1157, 0.8018], ["La", 0.4123, 0.1406, 0.642], ["O", 0.6229, 0.9967, 0.7949], ["La", 0.5729, 0.552, 0.8551], ["La", 0.2256, 0.5064, 0.8016], ["La", 0.993, 0.8906, 0.7798], ["O", 0.8037, 0.6397, 0.8425], ["O", 0.0397, 0.7419, 0.7459], ["La", 0.3171, 0.6539, 0.7126], ["O", 0.4602, 0.7125, 0.752], ["O", 0.9073, 0.2024, 0.9642], ["O", 0.0256, 0.6825, 0.7929], ["O", 0.6051, 0.7629, 0.8713], ["O", 0.3244, 0.3912, 0.78], ["La", 0.8824, 0.5872, 0.8824], ["O", 0.7707, 0.0868, 0.8495], ["O", 0.8273, 0.4997, 0.6677], ["O", 0.0301, 0.1816, 0.8859], ["O", 0.6752, 0.32, 0.9599], ["B", 0.6627, 0.2811, 0.751], ["O", 0.2887, 0.1788, 0.7267], ["O", 0.3495, 0.1324, 0.8323], ["O", 0.1918, 0.7912, 0.9649], ["O", 0.3928, 0.9102, 0.8607], ["La", 0.7507, 0.7489, 0.9372], ["La", 0.7999, 0.8419, 0.7061], ["O", 0.1224, 0.7837, 0.9074], ["La", 0.0445, 0.5698, 0.9417], ["O", 0.5242, 0.9947, 0.9601], ["La", 0.2179, 0.2159, 0.8578], ["La", 0.087, 0.2106, 0.7187], ["O", 0.8079, 0.9888, 0.918], ["O", 0.3837, 0.905, 0.7204], ["O", 0.9854, 0.9739, 0.7364], ["La", 0.5834, 0.6245, 0.7755], ["La", 0.3866, 0.2208, 0.7846], ["O", 0.1566, 0.4984, 0.9778], ["La", 0.4683, 0.3981, 0.7112], ["B", 0.0816, 0.6833, 0.7667], ["O", 0.2645, 0.4187, 0.7019], ["La", 0.8153, 0.3078, 0.6452], ["O", 0.4856, 0.6291, 0.8185], ["La", 0.5481, 0.8662, 0.6452], ["La", 0.6117, 0.0851, 0.7089], ["O", 0.2018, 0.0121, 0.6067], ["La", 0.0713, 0.7057, 0.6494], ["La", 0.8255, 0.471, 0.8109], ["O", 0.4847, 0.0051, 0.6174], ["O", 0.4665, 0.367, 0.6665], ["La", 0.9775, 0.0461, 0.6339], ["O", 0.8816, 0.3927, 0.9086], ["O", 0.1531, 0.2743, 0.6187], ["O", 0.8901, 0.6993, 0.6181], ["O", 0.4683, 0.6671, 0.6746], ["O", 0.8612, 0.6494, 0.96], ["O", 0.5362, 0.5405, 0.9601], ["La", 0.3267, 0.9766, 0.9354], ["O", 0.7759, 0.8373, 0.7873], ["O", 0.1903, 0.5508, 0.9132], ["La", 0.7211, 0.1628, 0.9337], ["O", 0.8011, 0.3271, 0.7621], ["O", 0.6898, 0.9568, 0.688], ["O", 0.1684, 0.0202, 0.9019], ["O", 0.0219, 0.0521, 0.8253], ["La", 0.8476, 0.9499, 0.8712], ["La", 0.5305, 0.1723, 0.8632], ["O", 0.2277, 0.4352, 0.8513], ["O", 0.2474, 0.9462, 0.6657], ["O", 0.9575, 0.9502, 0.9622], ["O", 0.8786, 0.2863, 0.7179], ["O", 0.9348, 0.8242, 0.8996], ["O", 0.9728, 0.2538, 0.7597], ["O", 0.9477, 0.7733, 0.6873], ["O", 0.8408, 0.1422, 0.6191], ["O", 0.3244, 0.168, 0.9583], ["O", 0.7116, 0.8363, 0.6208], ["B", 0.0773, 0.8783, 0.9028], ["O", 0.1158, 0.6378, 0.6914], ["La", 0.1817, 0.934, 0.71], ["La", 0.8834, 0.5551, 0.7127], ["La", 0.9608, 0.3338, 0.865], ["O", 0.5939, 0.1501, 0.6679], ["O", 0.5524, 0.1635, 0.761], ["O", 0.0086, 0.0812, 0.6776], ["La", 0.5274, 0.3647, 0.9299], ["La", 0.6818, 0.5618, 0.6424], ["La", 0.3114, 0.4697, 0.6477], ["O", 0.0027, 0.4949, 0.6215], ["O", 0.3226, 0.7603, 0.8115], ["O", 0.1656, 0.6292, 0.7615]]}, "structure_after_r2scan": {"lattice_angstrom": [[9.567, 5.524, 0.0], [-9.567, 5.524, 0.0], [0.0, 0.0, 48.352]], "sites_fractional": [["Ga", 0.9992, 0.5013, 0.5834], ["Ga", 0.1677, 0.8502, 0.5777], ["Ga", 0.0164, 0.9987, 0.5756], ["Ga", 0.1608, 0.3266, 0.5823], ["Ga", 0.3324, 0.6706, 0.5832], ["Ga", 0.3162, 0.1529, 0.5752], ["Ga", 0.4909, 0.4978, 0.5801], ["Ga", 0.673, 0.8301, 0.5837], ["Ga", 0.4984, 0.0019, 0.5806], ["Ga", 0.6611, 0.3339, 0.5812], ["Ga", 0.8359, 0.6666, 0.5798], ["Ga", 0.8342, 0.1634, 0.5824], ["N", 0.1656, 0.6744, 0.5694], ["N", 0.3377, 0.0005, 0.5638], ["N", 0.1648, 0.1732, 0.5634], ["N", 0.3239, 0.4996, 0.568], ["N", 0.5058, 0.8349, 0.5691], ["N", 0.4899, 0.327, 0.5677], ["N", 0.6648, 0.6629, 0.5677], ["N", 0.8405, 0.9977, 0.5688], ["N", 0.6688, 0.168, 0.5683], ["N", 0.8314, 0.4973, 0.5676], ["N", 0.9955, 0.8267, 0.5637], ["N", 0.9982, 0.3337, 0.5687], ["Ga", 0.1664, 0.667, 0.5279], ["Ga", 0.3345, 0.9995, 0.5246], ["Ga", 0.1665, 0.1689, 0.5244], ["Ga", 0.331, 0.4997, 0.5275], ["Ga", 0.5009, 0.833, 0.528], ["Ga", 0.4997, 0.3334, 0.5268], ["Ga", 0.6668, 0.667, 0.5273], ["Ga", 0.8332, 0.9996, 0.5274], ["Ga", 0.6673, 0.1671, 0.5275], ["Ga", 0.8338, 0.4997, 0.5273], ["Ga", 0.9989, 0.8315, 0.5246], ["Ga", 0.9998, 0.3335, 0.5279], ["N", 0.0, 0.5, 0.5133], ["N", 0.1667, 0.8333, 0.5133], ["N", 0.0, 0.0, 0.5133], ["N", 0.1667, 0.3333, 0.5133], ["N", 0.3333, 0.6667, 0.5133], ["N", 0.3333, 0.1667, 0.5133], ["N", 0.5, 0.5, 0.5133], ["N", 0.6667, 0.8333, 0.5133], ["N", 0.5, 0.0, 0.5133], ["N", 0.6667, 0.3333, 0.5133], ["N", 0.8333, 0.6667, 0.5133], ["N", 0.8333, 0.1667, 0.5133], ["Ga", 0.0, 0.5, 0.4728], ["Ga", 0.1667, 0.8333, 0.4728], ["Ga", 0.0, 0.0, 0.4728], ["Ga", 0.1667, 0.3333, 0.4728], ["Ga", 0.3333, 0.6667, 0.4728], ["Ga", 0.3333, 0.1667, 0.4728], ["Ga", 0.5, 0.5, 0.4728], ["Ga", 0.6667, 0.8333, 0.4728], ["Ga", 0.5, 0.0, 0.4728], ["Ga", 0.6667, 0.3333, 0.4728], ["Ga", 0.8333, 0.6667, 0.4728], ["Ga", 0.8333, 0.1667, 0.4728], ["N", 0.1667, 0.6667, 0.4596], ["N", 0.3333, 1.0, 0.4596], ["N", 0.1667, 0.1667, 0.4596], ["N", 0.3333, 0.5, 0.4596], ["N", 0.5, 0.8333, 0.4596], ["N", 0.5, 0.3333, 0.4596], ["N", 0.6667, 0.6667, 0.4596], ["N", 0.8333, 1.0, 0.4596], ["N", 0.6667, 0.1667, 0.4596], ["N", 0.8333, 0.5, 0.4596], ["N", 0.0, 0.8333, 0.4596], ["N", 1.0, 0.3333, 0.4596], ["Ga", 0.1667, 0.6667, 0.4191], ["Ga", 0.3333, 1.0, 0.4191], ["Ga", 0.1667, 0.1667, 0.4191], ["Ga", 0.3333, 0.5, 0.4191], ["Ga", 0.5, 0.8333, 0.4191], ["Ga", 0.5, 0.3333, 0.4191], ["Ga", 0.6667, 0.6667, 0.4191], ["Ga", 0.8333, 1.0, 0.4191], ["Ga", 0.6667, 0.1667, 0.4191], ["Ga", 0.8333, 0.5, 0.4191], ["Ga", 0.0, 0.8333, 0.4191], ["Ga", 1.0, 0.3333, 0.4191], ["N", 0.0, 0.5, 0.4059], ["N", 0.1667, 0.8333, 0.4059], ["N", 0.0, 0.0, 0.4059], ["N", 0.1667, 0.3333, 0.4059], ["N", 0.3333, 0.6667, 0.4059], ["N", 0.3333, 0.1667, 0.4059], ["N", 0.5, 0.5, 0.4059], ["N", 0.6667, 0.8333, 0.4059], ["N", 0.5, 0.0, 0.4059], ["N", 0.6667, 0.3333, 0.4059], ["N", 0.8333, 0.6667, 0.4059], ["N", 0.8333, 0.1667, 0.4059], ["Ga", 0.0, 0.5, 0.3654], ["Ga", 0.1667, 0.8333, 0.3654], ["Ga", 0.0, 0.0, 0.3654], ["Ga", 0.1667, 0.3333, 0.3654], ["Ga", 0.3333, 0.6667, 0.3654], ["Ga", 0.3333, 0.1667, 0.3654], ["Ga", 0.5, 0.5, 0.3654], ["Ga", 0.6667, 0.8333, 0.3654], ["Ga", 0.5, 0.0, 0.3654], ["Ga", 0.6667, 0.3333, 0.3654], ["Ga", 0.8333, 0.6667, 0.3654], ["Ga", 0.8333, 0.1667, 0.3654], ["N", 0.1667, 0.6667, 0.3522], ["N", 0.3333, 1.0, 0.3522], ["N", 0.1667, 0.1667, 0.3522], ["N", 0.3333, 0.5, 0.3522], ["N", 0.5, 0.8333, 0.3522], ["N", 0.5, 0.3333, 0.3522], ["N", 0.6667, 0.6667, 0.3522], ["N", 0.8333, 1.0, 0.3522], ["N", 0.6667, 0.1667, 0.3522], ["N", 0.8333, 0.5, 0.3522], ["N", 0.0, 0.8333, 0.3522], ["N", 1.0, 0.3333, 0.3522], ["H", 0.3333, 1.0, 0.3311], ["H", 0.1667, 0.1667, 0.3311], ["H", 0.3333, 0.5, 0.3311], ["H", 0.5, 0.8333, 0.3311], ["H", 0.6667, 0.6667, 0.3311], ["H", 0.6667, 0.1667, 0.3311], ["H", 0.8333, 0.5, 0.3311], ["H", 0.0, 0.8333, 0.3311], ["H", 1.0, 0.3333, 0.3311], ["Ga", 0.0131, 0.4967, 0.0052], ["Ga", 0.1708, 0.8334, 0.0009], ["Ga", 0.9929, 0.9912, 0.9989], ["Ga", 0.1641, 0.347, 0.0014], ["Ga", 0.3133, 0.6488, 0.0006], ["Ga", 0.3325, 0.1694, 0.9963], ["Ga", 0.506, 0.503, 0.9974], ["Ga", 0.6643, 0.8309, 0.0074], ["Ga", 0.5006, 0.0004, 0.9973], ["Ga", 0.6679, 0.3318, 0.9969], ["Ga", 0.8471, 0.6648, 0.9972], ["Ga", 0.8387, 0.1687, 0.0], ["N", 0.1679, 0.6706, 0.0169], ["N", 0.337, 0.0057, 0.0122], ["N", 0.162, 0.1696, 0.01], ["N", 0.3413, 0.4997, 0.0138], ["N", 0.4907, 0.8245, 0.0112], ["N", 0.5016, 0.3344, 0.0114], ["N", 0.6759, 0.6676, 0.0123], ["N", 0.831, 0.9991, 0.0141], ["N", 0.6682, 0.1649, 0.0121], ["N", 0.8388, 0.4955, 0.0121], ["N", 0.0039, 0.8331, 0.0134], ["N", 0.9965, 0.3261, 0.0171], ["Ga", 0.1671, 0.6681, 0.0557], ["Ga", 0.3341, 0.0017, 0.0526], ["Ga", 0.1667, 0.1671, 0.0521], ["Ga", 0.3351, 0.4999, 0.0538], ["Ga", 0.4963, 0.8328, 0.0535], ["Ga", 0.4999, 0.3328, 0.0521], ["Ga", 0.668, 0.6642, 0.0535], ["Ga", 0.8353, 0.0023, 0.0544], ["Ga", 0.667, 0.1672, 0.0525], ["Ga", 0.8328, 0.4989, 0.053], ["Ga", 0.0003, 0.8327, 0.0533], ["Ga", 0.9994, 0.3319, 0.0558], ["N", 0.0, 0.5, 0.067], ["N", 0.1667, 0.8333, 0.067], ["N", 0.0, 0.0, 0.067], ["N", 0.1667, 0.3333, 0.067], ["N", 0.3333, 0.6667, 0.067], ["N", 0.3333, 0.1667, 0.067], ["N", 0.5, 0.5, 0.067], ["N", 0.6667, 0.8333, 0.067], ["N", 0.5, 0.0, 0.067], ["N", 0.6667, 0.3333, 0.067], ["N", 0.8333, 0.6667, 0.067], ["N", 0.8333, 0.1667, 0.067], ["Ga", 0.0, 0.5, 0.1074], ["Ga", 0.1667, 0.8333, 0.1074], ["Ga", 0.0, 0.0, 0.1074], ["Ga", 0.1667, 0.3333, 0.1074], ["Ga", 0.3333, 0.6667, 0.1074], ["Ga", 0.3333, 0.1667, 0.1074], ["Ga", 0.5, 0.5, 0.1074], ["Ga", 0.6667, 0.8333, 0.1074], ["Ga", 0.5, 0.0, 0.1074], ["Ga", 0.6667, 0.3333, 0.1074], ["Ga", 0.8333, 0.6667, 0.1074], ["Ga", 0.8333, 0.1667, 0.1074], ["N", 0.1667, 0.6667, 0.1207], ["N", 0.3333, 1.0, 0.1207], ["N", 0.1667, 0.1667, 0.1207], ["N", 0.3333, 0.5, 0.1207], ["N", 0.5, 0.8333, 0.1207], ["N", 0.5, 0.3333, 0.1207], ["N", 0.6667, 0.6667, 0.1207], ["N", 0.8333, 1.0, 0.1207], ["N", 0.6667, 0.1667, 0.1207], ["N", 0.8333, 0.5, 0.1207], ["N", 0.0, 0.8333, 0.1207], ["N", 1.0, 0.3333, 0.1207], ["Ga", 0.1667, 0.6667, 0.1611], ["Ga", 0.3333, 1.0, 0.1611], ["Ga", 0.1667, 0.1667, 0.1611], ["Ga", 0.3333, 0.5, 0.1611], ["Ga", 0.5, 0.8333, 0.1611], ["Ga", 0.5, 0.3333, 0.1611], ["Ga", 0.6667, 0.6667, 0.1611], ["Ga", 0.8333, 1.0, 0.1611], ["Ga", 0.6667, 0.1667, 0.1611], ["Ga", 0.8333, 0.5, 0.1611], ["Ga", 0.0, 0.8333, 0.1611], ["Ga", 1.0, 0.3333, 0.1611], ["N", 0.0, 0.5, 0.1744], ["N", 0.1667, 0.8333, 0.1744], ["N", 0.0, 0.0, 0.1744], ["N", 0.1667, 0.3333, 0.1744], ["N", 0.3333, 0.6667, 0.1744], ["N", 0.3333, 0.1667, 0.1744], ["N", 0.5, 0.5, 0.1744], ["N", 0.6667, 0.8333, 0.1744], ["N", 0.5, 0.0, 0.1744], ["N", 0.6667, 0.3333, 0.1744], ["N", 0.8333, 0.6667, 0.1744], ["N", 0.8333, 0.1667, 0.1744], ["Ga", 0.0, 0.5, 0.2149], ["Ga", 0.1667, 0.8333, 0.2149], ["Ga", 0.0, 0.0, 0.2149], ["Ga", 0.1667, 0.3333, 0.2149], ["Ga", 0.3333, 0.6667, 0.2149], ["Ga", 0.3333, 0.1667, 0.2149], ["Ga", 0.5, 0.5, 0.2149], ["Ga", 0.6667, 0.8333, 0.2149], ["Ga", 0.5, 0.0, 0.2149], ["Ga", 0.6667, 0.3333, 0.2149], ["Ga", 0.8333, 0.6667, 0.2149], ["Ga", 0.8333, 0.1667, 0.2149], ["N", 0.1667, 0.6667, 0.2281], ["N", 0.3333, 1.0, 0.2281], ["N", 0.1667, 0.1667, 0.2281], ["N", 0.3333, 0.5, 0.2281], ["N", 0.5, 0.8333, 0.2281], ["N", 0.5, 0.3333, 0.2281], ["N", 0.6667, 0.6667, 0.2281], ["N", 0.8333, 1.0, 0.2281], ["N", 0.6667, 0.1667, 0.2281], ["N", 0.8333, 0.5, 0.2281], ["N", 0.0, 0.8333, 0.2281], ["N", 1.0, 0.3333, 0.2281], ["H", 0.3333, 1.0, 0.2492], ["H", 0.1667, 0.1667, 0.2492], ["H", 0.3333, 0.5, 0.2492], ["H", 0.5, 0.8333, 0.2492], ["H", 0.6667, 0.6667, 0.2492], ["H", 0.6667, 0.1667, 0.2492], ["H", 0.8333, 0.5, 0.2492], ["H", 0.0, 0.8333, 0.2492], ["H", 1.0, 0.3333, 0.2492], ["La", 0.3836, 0.9178, 0.7673], ["La", 0.1806, 0.853, 0.8307], ["O", 0.9432, 0.3687, 0.8144], ["O", 0.7329, 0.3728, 0.8546], ["O", 0.6639, 0.5684, 0.9047], ["O", 0.4773, 0.5006, 0.6173], ["La", 0.0022, 0.1126, 0.932], ["O", 0.5606, 0.4335, 0.8038], ["O", 0.4202, 0.3273, 0.8776], ["O", 0.068, 0.6245, 0.8551], ["B", 0.8682, 0.3236, 0.7451], ["O", 0.3333, 0.6768, 0.621], ["O", 0.6459, 0.3475, 0.619], ["La", 0.5269, 0.8501, 0.8238], ["O", 0.5162, 0.1545, 0.9086], ["La", 0.289, 0.6546, 0.8727], ["O", 0.2129, 0.9736, 0.7824], ["O", 0.6215, 0.3484, 0.7247], ["O", 0.6508, 0.622, 0.727], ["La", 0.8382, 0.136, 0.7992], ["La", 0.395, 0.1569, 0.6421], ["O", 0.6005, 0.0174, 0.7886], ["La", 0.5479, 0.5397, 0.8502], ["La", 0.1909, 0.5191, 0.7938], ["La", 0.9467, 0.8944, 0.7843], ["O", 0.7925, 0.6525, 0.8427], ["O", 0.9887, 0.7538, 0.7447], ["La", 0.2796, 0.6616, 0.7127], ["O", 0.4044, 0.7082, 0.7543], ["O", 0.8955, 0.2036, 0.9637], ["O", 0.987, 0.688, 0.7912], ["O", 0.558, 0.748, 0.8661], ["O", 0.2978, 0.3977, 0.7685], ["La", 0.8691, 0.5972, 0.8826], ["O", 0.7432, 0.0842, 0.8454], ["O", 0.8206, 0.5084, 0.6663], ["O", 0.9877, 0.1645, 0.8852], ["O", 0.6619, 0.3241, 0.9593], ["B", 0.6281, 0.3002, 0.7502], ["O", 0.2507, 0.1768, 0.7226], ["O", 0.3145, 0.1198, 0.8335], ["O", 0.1892, 0.7976, 0.9651], ["O", 0.3791, 0.9068, 0.8565], ["La", 0.7317, 0.7364, 0.9389], ["La", 0.7697, 0.8557, 0.7088], ["O", 0.0974, 0.7918, 0.9076], ["La", 0.0561, 0.5812, 0.9397], ["O", 0.5157, 0.0029, 0.9599], ["La", 0.1887, 0.208, 0.8599], ["La", 0.0627, 0.2258, 0.7222], ["O", 0.7653, 0.9751, 0.9194], ["O", 0.3582, 0.9229, 0.7184], ["O", 0.9325, 0.9948, 0.7427], ["La", 0.5406, 0.6162, 0.7741], ["La", 0.3347, 0.2202, 0.7878], ["O", 0.1554, 0.4988, 0.977], ["La", 0.4298, 0.4016, 0.7126], ["B", 0.0322, 0.6897, 0.7642], ["O", 0.228, 0.4269, 0.6988], ["La", 0.7987, 0.3114, 0.6452], ["O", 0.423, 0.6063, 0.8154], ["La", 0.5314, 0.8752, 0.6453], ["La", 0.5913, 0.1008, 0.7088], ["O", 0.1628, 0.0025, 0.6033], ["La", 0.0457, 0.7144, 0.6482], ["La", 0.7982, 0.4792, 0.8121], ["O", 0.458, 0.0069, 0.617], ["O", 0.4511, 0.3813, 0.6673], ["La", 0.9655, 0.0415, 0.6392], ["O", 0.8936, 0.4059, 0.9079], ["O", 0.1473, 0.2698, 0.6193], ["O", 0.8733, 0.7021, 0.617], ["O", 0.4335, 0.6825, 0.6751], ["O", 0.8567, 0.6487, 0.96], ["O", 0.5232, 0.5357, 0.9603], ["La", 0.317, 0.9707, 0.9335], ["O", 0.7156, 0.8262, 0.795], ["O", 0.2402, 0.6273, 0.9157], ["La", 0.7108, 0.1739, 0.9335], ["O", 0.7665, 0.3436, 0.7608], ["O", 0.6616, 0.9668, 0.6886], ["O", 0.1583, 0.0322, 0.9031], ["O", 0.0189, 0.0822, 0.816], ["La", 0.7872, 0.9361, 0.873], ["La", 0.5092, 0.1658, 0.861], ["O", 0.1913, 0.4185, 0.8538], ["O", 0.1986, 0.9724, 0.6627], ["O", 0.9355, 0.9415, 0.9633], ["O", 0.8549, 0.3117, 0.7172], ["O", 0.9199, 0.8478, 0.8994], ["O", 0.9625, 0.3044, 0.7595], ["O", 0.8808, 0.771, 0.6813], ["O", 0.8296, 0.1425, 0.6206], ["O", 0.3205, 0.1638, 0.9581], ["O", 0.6942, 0.8327, 0.6222], ["B", 0.0599, 0.8915, 0.9033], ["O", 0.0941, 0.6822, 0.6925], ["La", 0.1517, 0.9426, 0.7088], ["La", 0.8501, 0.5664, 0.7118], ["La", 0.9431, 0.3367, 0.8632], ["O", 0.568, 0.1532, 0.6669], ["O", 0.5134, 0.1982, 0.7628], ["O", 0.9742, 0.0823, 0.6825], ["La", 0.5056, 0.3601, 0.9278], ["La", 0.672, 0.5811, 0.6442], ["La", 0.2965, 0.4776, 0.6477], ["O", 0.9949, 0.4987, 0.6215], ["O", 0.2915, 0.7657, 0.8058], ["O", 0.1057, 0.6259, 0.7567]]}, "definitions": "The barrier for holes is the channel's valence edge less the insulator's, and that for electrons is the insulator's conduction edge less the channel's. By our own rule, the glass's valence edge passes over one filled level for every 20 anions, which in oxides usually puts it 0.2 to 0.7 eV under the highest, and with nitrogen can put it further. Its conduction edge passes over up to as many empty levels that are spread over fewer than ten atoms.", "run_times": ["r²SCAN and HSE06 on the channel's crystal (4 atoms): 11 s on 16 vCPUs (Intel Xeon).", "melt, quench and vibrations of the glass with PET-MAD, 6 runs (95 atoms): 831 to 1,087 s each on 4 vCPUs (Intel Xeon).", "r²SCAN relaxation of the glass in the DFT code, 6 runs (95 atoms): 222 to 723 s each on 16 vCPUs (AMD EPYC, Intel Xeon).", "levels of the glass in the DFT code, once with HSE06 and twice with dielectric-dependent PBE0, 6 runs (95 atoms): 248 to 465 s each on 16 vCPUs (AMD EPYC, Intel Xeon).", "melt and quench of the insulator on the channel with PET-MAD, 10 runs (277 atoms): 621 to 2,368 s each on 16 vCPUs (AMD EPYC, Intel Xeon).", "r²SCAN relaxation of the stack in the DFT code, 10 runs (367 atoms): 546 to 1,194 s each on 16 vCPUs (AMD EPYC, Intel Xeon)."]}